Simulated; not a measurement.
{"material": "AuPb₂ on GaAs(110)", "family": "metallic compounds on III–V and II–VI semiconductors", "design": {"semiconductor": "GaAs", "face": "(110)", "contact": "AuPb2"}, "name": "AuPb₂ on GaAs(110)", "semiconductor": "GaAs", "semiconductor_face": "(110)", "contact": "AuPb2", "contact_structure": "relaxed from COD 9009123", "contact_space_group": "I4/mcm", "spin": "none, so any magnetic order is left out", "terminating_element": null, "segregated_element": null, "method": "Periodic cells of alternating semiconductor and contact, each with two interfaces and its own orientation of the contact, which takes the strain. The learned potential PET-MAD chose each cell's endings and arrangement. Our DFT code then relaxed all but the semiconductor's middle in r²SCAN (PAW, 480 eV). A barrier joins r²SCAN's Fermi level to the bulk's HSE06 band edges through the electrostatic potential in that middle, with spin–orbit coupling in the valence edge. It and the interface energy are means of the cell's two interfaces. The interface energy is against the bulk semiconductor and the strained contact, whose strain energy is the learned potential's, at the chemical potentials given, which are in the middle of any range that is left free, and against the pure element for any added atoms. That with no reservoir has each cell at the potentials that favour it least, of those that the two crystals allow. A relaxation has settled once its forces are under 0.12 eV/Å and the next step promises under 0.03 eV, or once they are under 0.35 eV/Å and two steps have gained under 0.03 eV.", "check_against_measurements": {"summary": "This method failed its comparison with measurements on such contacts. Against 47 published barriers of cleanly laid contacts on III–V crystals, nearly all pure metals and two on an antimony-covered face, it was 0.30 eV off (root mean square), and 0.19 eV too low on average. The difference between two contacts on one crystal was 0.22 eV off, which is worse than the 0.17 eV of predicting none, though the difference between two semiconductors under one metal did beat that. These compounds, the ordered alloys and interface energies are unchecked. So these values are this method's, and aren't known to be a real contact's.", "properties": {}}, "notes": ["arsenic's chemical potential is against its layers as r²SCAN relaxed them, which lie much further apart than in grey arsenic", "every interface is clean and at 0 K; the search lets the outer 3 to 4 Å of each crystal mix, which for a reactive metal can take up most or all of the contact, as that may be only 11 Å thick", "the search is short and can miss the lowest arrangement, and the barriers have no image lowering or band bending", "the k-mesh is shifted to leave out the zone's centre, so states at a band's very edge aren't sampled; a negative barrier means that the Fermi level lies in the band, and its size is rough", "VASP supplied the band edges' small steps from the k-mesh to the true extrema, and the spin–orbit shift"], "electron_barrier_eV": 0.79, "hole_barrier_eV": 0.44, "hse06_band_gap_eV": 1.23, "interface_energy_J_per_m2": 0.69, "interface_energy_with_no_reservoir_J_per_m2": 0.72, "values_are": "means over the cells", "cells_without_a_result": 0, "barrier_standard_error_eV": 0.1, "barrier_standard_error_is": "from the 0.14 eV by which such a contact's cells usually scatter", "chemical_potentials_against_the_elements_eV": {"Ga": -0.45, "As": -0.45, "Au": -0.12, "Pb": -0.06}, "cells": [{"contact_face": "(101)", "contact_strains_percent": [4.8, -6.1], "area_angstrom2": 68.2, "formula": "As39Au13Ga39Pb28", "electron_barrier_eV": 0.81, "hole_barrier_eV": 0.42, "interface_energy_J_per_m2": 0.68, "rough_electron_barriers_at_the_semiconductors_upper_and_lower_faces_from_the_field_in_its_middle_eV": [0.87, 0.74], "k_mesh": [4, 4, 1], "largest_force_eV_per_angstrom": 0.05, "relaxation_settled": true, "thickest_mixed_layer_angstrom": 0.0, "contact_atoms": 41, "contact_atoms_over_3.6_angstrom_from_the_semiconductors": 30, "structure_from_the_learned_potential": {"lattice_angstrom": [[4.01, 5.671, 0.0], [-8.019, 5.671, 0.0], [4.9, -1.693, 42.494]], "species": ["Pb", "Pb", "Au", "Au", "Pb", "Pb", "Pb", "Pb", "Au", "Pb", "Pb", "Ga", "As", "Ga", "As", "As", "Ga", "As", "As", "As", "Ga", "Ga", "Ga", "Ga", "Ga", "Ga", "As", "As", "As", "Ga", "As", "Ga", "As", "Ga", "As", "Ga", "As", "Ga", "As", "Ga", "As", "Ga", "As", "Ga", "As", "Ga", "As", "Ga", "As", "Ga", "As", "Ga", "As", "Ga", "As", "Ga", "As", "Ga", "As", "Ga", "As", "Ga", "As", "Ga", "As", "Ga", "As", "Ga", "As", "Ga", "As", "As", "As", "As", "Ga", "Ga", "Ga", "Ga", "Ga", "Ga", "As", "As", "As", "Ga", "As", "As", "Ga", "As", "Ga", "Pb", "Pb", "Au", "Au", "Pb", "Pb", "Pb", "Pb", "Au", "Au", "Pb", "Pb", "Pb", "Pb", "Au", "Au", "Pb", "Pb", "Pb", "Pb", "Au", "Au", "Pb", "Pb", "Pb", "Pb", "Au", "Au", "Pb", "Pb"], "cartesian_positions_angstrom": [[1.75, 6.803, -17.261], [-4.327, 6.962, -17.243], [2.001, 3.741, -16.506], [-3.958, 4.091, -16.246], [-1.041, 4.704, -16.06], [-2.942, 10.183, -16.022], [-1.178, 7.599, -14.595], [0.936, 1.823, -14.57], [-2.169, 2.385, -14.572], [-4.119, 6.172, -14.05], [1.977, 5.301, -14.032], [-1.984, 2.974, -12.121], [-4.045, 9.902, -12.156], [-1.994, 8.54, -12.036], [0.063, 4.335, -12.056], [-4.022, 4.337, -11.953], [-6.034, 8.434, -11.917], [2.035, 7.137, -10.126], [-1.99, 7.103, -10.039], [-6.043, 7.005, -9.975], [-4.052, 11.271, -10.087], [0.04, 5.703, -10.033], [-3.991, 5.689, -9.937], [-1.977, 2.825, -8.05], [-2.01, 8.516, -8.022], [-6.032, 8.502, -8.019], [-4.03, 9.918, -8.031], [0.007, 4.276, -8.027], [-3.992, 4.233, -7.989], [-4.01, 5.671, -6.015], [-2.005, 7.088, -6.015], [0.0, 0.0, -6.015], [-6.015, 7.088, -6.015], [0.0, 5.671, -6.015], [-2.005, 1.418, -6.015], [-2.005, 8.506, -4.01], [-4.01, 4.253, -4.01], [2.005, 2.835, -4.01], [-4.01, 9.924, -4.01], [-2.005, 2.835, -4.01], [0.0, 4.253, -4.01], [-4.01, 5.671, -2.005], [-2.005, 7.088, -2.005], [0.0, 0.0, -2.005], [-6.015, 7.088, -2.005], [0.0, 5.671, -2.005], [-2.005, 1.418, -2.005], [-2.005, 8.506, 0.0], [-4.01, 4.253, 0.0], [2.005, 2.835, 0.0], [-4.01, 9.924, 0.0], [-2.005, 2.835, 0.0], [0.0, 4.253, 0.0], [-4.01, 5.671, 2.005], [-2.005, 7.088, 2.005], [0.0, 0.0, 2.005], [-6.015, 7.088, 2.005], [0.0, 5.671, 2.005], [-2.005, 1.418, 2.005], [-2.005, 8.506, 4.01], [-4.01, 4.253, 4.01], [2.005, 2.835, 4.01], [-4.01, 9.924, 4.01], [-2.005, 2.835, 4.01], [0.0, 4.253, 4.01], [-4.01, 5.671, 6.015], [-2.005, 7.088, 6.015], [0.0, 0.0, 6.015], [-6.015, 7.088, 6.015], [0.0, 5.671, 6.015], [-2.005, 1.418, 6.015], [-4.01, 4.255, 8.011], [0.003, 4.257, 8.018], [-4.02, 9.916, 8.03], [-2.0, 2.849, 7.997], [-2.012, 8.515, 8.025], [-6.02, 8.484, 8.056], [-0.025, 5.723, 9.988], [-4.012, 5.655, 10.022], [-3.995, 11.286, 10.073], [2.019, 7.065, 9.97], [-2.028, 7.117, 10.051], [-6.021, 7.067, 10.09], [-1.976, 2.919, 11.858], [0.019, 4.342, 12.003], [-3.984, 4.312, 12.081], [-1.974, 8.524, 12.078], [-4.061, 9.938, 12.159], [-6.077, 8.483, 12.117], [-4.024, 6.539, 13.984], [2.455, 6.643, 13.929], [-1.332, 7.593, 14.386], [-6.778, 7.582, 14.425], [-0.624, 4.619, 14.758], [-2.836, 10.312, 14.923], [-3.579, 3.976, 16.215], [2.362, 3.982, 16.288], [0.662, 6.714, 16.368], [-5.349, 6.587, 16.879], [-0.4, 1.706, 17.104], [-2.402, 7.361, 17.232], [-2.849, 10.277, 18.662], [-0.79, 4.653, 18.55], [-3.854, 5.304, 18.985], [2.15, 5.414, 18.892], [-5.657, 8.076, 19.531], [0.389, 7.959, 19.333], [-2.537, 7.443, 20.888], [-0.563, 1.787, 20.928], [-2.272, 4.399, 21.252], [-4.322, 10.118, 21.402], [-5.373, 5.2, 21.712], [0.674, 5.165, 21.705], [0.224, 8.137, 23.184], [-5.818, 8.139, 23.331], [-0.908, 3.199, 23.719], [-2.887, 8.785, 23.658], [-2.546, 5.808, 23.969], [3.568, 5.902, 24.096]]}, "structure_relaxed_in_r2scan": {"lattice_angstrom": [[4.01, 5.671, 0.0], [-8.019, 5.671, 0.0], [5.168, -1.823, 42.525]], "species": ["Pb", "Pb", "Au", "Au", "Pb", "Pb", "Pb", "Pb", "Au", "Pb", "Pb", "Ga", "As", "Ga", "As", "As", "Ga", "As", "As", "As", "Ga", "Ga", "Ga", "Ga", "Ga", "Ga", "As", "As", "As", "Ga", "As", "Ga", "As", "Ga", "As", "Ga", "As", "Ga", "As", "Ga", "As", "Ga", "As", "Ga", "As", "Ga", "As", "Ga", "As", "Ga", "As", "Ga", "As", "Ga", "As", "Ga", "As", "Ga", "As", "Ga", "As", "Ga", "As", "Ga", "As", "Ga", "As", "Ga", "As", "Ga", "As", "As", "As", "As", "Ga", "Ga", "Ga", "Ga", "Ga", "Ga", "As", "As", "As", "Ga", "As", "As", "Ga", "As", "Ga", "Pb", "Pb", "Au", "Au", "Pb", "Pb", "Pb", "Pb", "Au", "Au", "Pb", "Pb", "Pb", "Pb", "Au", "Au", "Pb", "Pb", "Pb", "Pb", "Au", "Au", "Pb", "Pb", "Pb", "Pb", "Au", "Au", "Pb", "Pb"], "cartesian_positions_angstrom": [[1.62, 6.874, -17.3], [-4.51, 6.904, -17.194], [1.969, 3.828, -16.541], [-3.961, 4.221, -16.023], [-1.059, 4.688, -16.103], [-2.938, 10.181, -16.164], [-1.114, 7.556, -14.641], [0.876, 1.826, -14.707], [-2.193, 2.414, -14.558], [-4.136, 6.361, -13.85], [2.044, 5.316, -14.03], [-1.965, 2.961, -12.104], [-4.016, 9.919, -12.123], [-1.98, 8.513, -12.069], [0.098, 4.304, -12.075], [-4.017, 4.323, -11.94], [-5.981, 8.439, -11.882], [2.038, 7.125, -10.106], [-1.981, 7.087, -10.042], [-6.027, 6.989, -9.949], [-4.046, 11.272, -10.06], [0.048, 5.685, -10.047], [-3.977, 5.661, -9.922], [-1.973, 2.821, -8.041], [-2.002, 8.502, -8.028], [-6.028, 8.503, -8.01], [-4.019, 9.908, -8.022], [0.012, 4.273, -8.031], [-3.987, 4.221, -7.974], [-4.01, 5.671, -6.015], [-2.005, 7.088, -6.015], [0.0, 0.0, -6.015], [-6.015, 7.088, -6.015], [0.0, 5.671, -6.015], [-2.005, 1.418, -6.015], [-2.005, 8.506, -4.01], [-4.01, 4.253, -4.01], [2.005, 2.835, -4.01], [-4.01, 9.924, -4.01], [-2.005, 2.835, -4.01], [0.0, 4.253, -4.01], [-4.01, 5.671, -2.005], [-2.005, 7.088, -2.005], [0.0, 0.0, -2.005], [-6.015, 7.088, -2.005], [0.0, 5.671, -2.005], [-2.005, 1.418, -2.005], [-2.005, 8.506, 0.0], [-4.01, 4.253, 0.0], [2.005, 2.835, 0.0], [-4.01, 9.924, 0.0], [-2.005, 2.835, 0.0], [0.0, 4.253, 0.0], [-4.01, 5.671, 2.005], [-2.005, 7.088, 2.005], [0.0, 0.0, 2.005], [-6.015, 7.088, 2.005], [0.0, 5.671, 2.005], [-2.005, 1.418, 2.005], [-2.005, 8.506, 4.01], [-4.01, 4.253, 4.01], [2.005, 2.835, 4.01], [-4.01, 9.924, 4.01], [-2.005, 2.835, 4.01], [0.0, 4.253, 4.01], [-4.01, 5.671, 6.015], [-2.005, 7.088, 6.015], [0.0, 0.0, 6.015], [-6.015, 7.088, 6.015], [0.0, 5.671, 6.015], [-2.005, 1.418, 6.015], [-4.005, 4.259, 8.002], [0.007, 4.264, 8.019], [-4.012, 9.932, 8.039], [-1.994, 2.853, 7.994], [-2.008, 8.518, 8.022], [-6.014, 8.501, 8.043], [-0.015, 5.726, 9.993], [-4.003, 5.683, 9.99], [-3.99, 11.321, 10.077], [2.021, 7.083, 9.968], [-2.012, 7.13, 10.046], [-6.012, 7.094, 10.068], [-1.992, 2.92, 11.889], [0.023, 4.319, 11.995], [-3.992, 4.322, 12.014], [-1.983, 8.54, 12.091], [-4.046, 9.969, 12.155], [-6.047, 8.492, 12.121], [-3.935, 6.464, 13.962], [2.449, 6.697, 13.995], [-1.284, 7.642, 14.396], [-6.674, 7.457, 14.358], [-0.705, 4.721, 14.72], [-2.911, 10.219, 14.965], [-3.636, 4.013, 16.162], [2.259, 3.969, 16.308], [0.646, 6.802, 16.378], [-5.374, 6.602, 16.894], [-0.448, 1.67, 17.076], [-2.47, 7.389, 17.26], [-2.932, 10.299, 18.649], [-0.93, 4.652, 18.495], [-3.915, 5.24, 18.992], [2.017, 5.394, 18.882], [-5.672, 8.093, 19.528], [0.362, 7.901, 19.317], [-2.547, 7.458, 20.857], [-0.572, 1.786, 20.888], [-2.248, 4.369, 21.213], [-4.285, 10.107, 21.395], [-5.312, 5.256, 21.731], [0.743, 5.122, 21.715], [0.175, 8.111, 23.149], [-5.802, 8.147, 23.392], [-0.863, 3.079, 23.609], [-2.844, 8.741, 23.613], [-2.421, 5.719, 23.936], [3.696, 5.786, 24.108]]}}, {"contact_face": "(110)", "contact_strains_percent": [-1.5, -4.1], "area_angstrom2": 113.7, "formula": "As70Au23Ga69Pb48", "electron_barrier_eV": 0.76, "hole_barrier_eV": 0.46, "interface_energy_J_per_m2": 0.71, "k_mesh": [6, 2, 1], "largest_force_eV_per_angstrom": 0.064, "relaxation_settled": true, "thickest_mixed_layer_angstrom": 0.0, "contact_atoms": 71, "contact_atoms_over_3.6_angstrom_from_the_semiconductors": 53, "structure_from_the_learned_potential": {"lattice_angstrom": [[0.0, 5.671, 0.0], [-20.049, 0.0, 0.0], [1.018, -2.304, 45.151]], "species": ["Pb", "Pb", "Pb", "Pb", "Pb", "Pb", "Pb", "Pb", "Pb", "Au", "Pb", "As", "As", "As", "As", "As", "Ga", "Ga", "Ga", "Ga", "Ga", "Ga", "Ga", "As", "Ga", "Ga", "As", "As", "As", "As", "As", "As", "As", "As", "As", "Ga", "Ga", "Ga", "Ga", "Ga", "Ga", "Ga", "Ga", "Ga", "Ga", "As", "As", "As", "As", "As", "Ga", "As", "Ga", "As", "Ga", "As", "Ga", "As", "Ga", "As", "Ga", "As", "Ga", "As", "Ga", "As", "Ga", "As", "Ga", "As", "Ga", "As", "Ga", "As", "Ga", "As", "Ga", "As", "Ga", "As", "Ga", "As", "Ga", "As", "Ga", "As", "Ga", "As", "Ga", "As", "Ga", "As", "Ga", "As", "Ga", "As", "Ga", "As", "Ga", "As", "Ga", "As", "Ga", "As", "Ga", "As", "Ga", "As", "Ga", "As", "Ga", "As", "Ga", "As", "Ga", "As", "Ga", "As", "Ga", "As", "As", "As", "As", "As", "As", "Ga", "Ga", "Ga", "Ga", "Ga", "Ga", "Ga", "Ga", "As", "Ga", "Ga", "As", "As", "As", "As", "Ga", "As", "As", "As", "As", "As", "Ga", "Ga", "Ga", "Ga", "Pb", "Pb", "Au", "Au", "Pb", "Au", "Pb", "Au", "Au", "Au", "Pb", "Pb", "Pb", "Pb", "Pb", "Pb", "Pb", "Pb", "Pb", "Pb", "Pb", "Pb", "Pb", "Pb", "Au", "Au", "Au", "Au", "Au", "Au", "Au", "Au", "Pb", "Pb", "Pb", "Pb", "Pb", "Pb", "Pb", "Pb", "Pb", "Pb", "Pb", "Pb", "Pb", "Pb", "Pb", "Pb", "Au", "Au", "Au", "Au", "Au", "Au", "Au", "Au", "Pb", "Pb", "Pb", "Pb"], "cartesian_positions_angstrom": [[-17.671, 0.342, -17.515], [-7.612, 0.171, -17.275], [-19.421, 3.158, -17.315], [-12.784, 3.176, -17.261], [-14.388, 0.344, -17.425], [-4.389, 5.75, -17.067], [-2.628, 2.901, -16.909], [-9.538, 2.805, -16.882], [-16.18, 3.471, -15.721], [-7.056, 3.662, -15.502], [0.023, 5.463, -14.609], [-2.041, 1.658, -14.247], [-9.951, 1.396, -14.232], [-6.155, 1.647, -14.146], [-14.071, 1.485, -14.2], [-17.88, 1.601, -14.162], [-7.937, 5.59, -14.021], [-4.059, 0.37, -13.914], [-16.027, 5.692, -13.852], [-12.025, 0.317, -13.674], [-9.968, 2.768, -12.13], [-1.978, 2.891, -12.105], [-14.056, 2.781, -12.06], [-4.027, 4.32, -12.123], [-6.023, 2.858, -12.006], [-18.061, 2.804, -12.014], [-20.016, 4.286, -12.064], [-12.013, 4.185, -12.059], [-8.022, 4.255, -11.981], [-16.041, 4.216, -11.929], [-2.012, 1.451, -10.08], [-10.035, 1.422, -10.053], [-6.004, 1.424, -10.017], [-14.011, 1.394, -10.026], [-18.042, 1.4, -10.008], [-3.999, 5.682, -10.054], [-0.012, 5.679, -10.045], [-12.012, 5.634, -10.025], [-8.027, 5.694, -9.998], [-16.03, 5.669, -9.964], [-2.006, 2.829, -8.037], [-10.02, 2.83, -8.027], [-6.002, 2.842, -8.017], [-14.025, 2.825, -8.021], [-18.058, 2.837, -8.019], [-4.001, 4.262, -8.036], [-0.011, 4.26, -8.028], [-8.017, 4.252, -8.015], [-12.023, 4.242, -8.014], [-16.034, 4.233, -7.992], [-12.029, 0.0, -6.015], [-14.034, 1.418, -6.015], [-8.019, 0.0, -6.015], [-10.024, 1.418, -6.015], [-4.01, 0.0, -6.015], [-6.015, 1.418, -6.015], [0.0, 0.0, -6.015], [-2.005, 1.418, -6.015], [-16.039, 0.0, -6.015], [-18.044, 1.418, -6.015], [-10.024, 2.835, -4.01], [-12.029, 4.253, -4.01], [-6.015, 2.835, -4.01], [-8.019, 4.253, -4.01], [-2.005, 2.835, -4.01], [-4.01, 4.253, -4.01], [-18.044, 2.835, -4.01], [0.0, 4.253, -4.01], [-14.034, 2.835, -4.01], [-16.039, 4.253, -4.01], [-8.019, 0.0, -2.005], [-10.024, 1.418, -2.005], [-4.01, 0.0, -2.005], [-6.015, 1.418, -2.005], [0.0, 0.0, -2.005], [-2.005, 1.418, -2.005], [-16.039, 0.0, -2.005], [-18.044, 1.418, -2.005], [-12.029, 0.0, -2.005], [-14.034, 1.418, -2.005], [-6.015, 2.835, 0.0], [-8.019, 4.253, 0.0], [-2.005, 2.835, 0.0], [-4.01, 4.253, 0.0], [-18.044, 2.835, 0.0], [0.0, 4.253, 0.0], [-14.034, 2.835, 0.0], [-16.039, 4.253, 0.0], [-10.024, 2.835, 0.0], [-12.029, 4.253, 0.0], [-4.01, 0.0, 2.005], [-6.015, 1.418, 2.005], [0.0, 0.0, 2.005], [-2.005, 1.418, 2.005], [-16.039, 0.0, 2.005], [-18.044, 1.418, 2.005], [-12.029, 0.0, 2.005], [-14.034, 1.418, 2.005], [-8.019, 0.0, 2.005], [-10.024, 1.418, 2.005], [-2.005, 2.835, 4.01], [-4.01, 4.253, 4.01], [-18.044, 2.835, 4.01], [0.0, 4.253, 4.01], [-14.034, 2.835, 4.01], [-16.039, 4.253, 4.01], [-10.024, 2.835, 4.01], [-12.029, 4.253, 4.01], [-6.015, 2.835, 4.01], [-8.019, 4.253, 4.01], [0.0, 0.0, 6.015], [-2.005, 1.418, 6.015], [-16.039, 0.0, 6.015], [-18.044, 1.418, 6.015], [-12.029, 0.0, 6.015], [-14.034, 1.418, 6.015], [-8.019, 0.0, 6.015], [-10.024, 1.418, 6.015], [-4.01, 0.0, 6.015], [-6.015, 1.418, 6.015], [-20.051, 4.248, 8.004], [-8.006, 4.25, 8.017], [-12.046, 4.251, 8.018], [-4.005, 4.249, 8.024], [-16.048, 4.252, 8.025], [-10.026, 2.868, 7.968], [-14.051, 2.828, 8.029], [-6.002, 2.826, 8.029], [-2.007, 2.82, 8.054], [-18.046, 2.821, 8.054], [-20.052, 5.675, 9.994], [-7.999, 5.687, 10.007], [-12.058, 5.695, 10.004], [-10.026, 1.398, 9.914], [-4.002, 5.646, 10.043], [-16.055, 5.651, 10.044], [-5.998, 1.409, 10.048], [-14.058, 1.417, 10.051], [-2.021, 1.424, 10.103], [-18.037, 1.427, 10.105], [-10.03, 2.896, 11.809], [-0.006, 4.189, 11.937], [-12.014, 4.303, 12.05], [-8.039, 4.292, 12.053], [-15.997, 4.333, 12.114], [-4.067, 4.329, 12.116], [-6.018, 2.856, 12.026], [-14.039, 2.869, 12.031], [-2.089, 2.849, 12.149], [-17.972, 2.849, 12.154], [-0.053, 0.491, 13.863], [-10.057, 0.857, 13.784], [-6.701, 2.118, 14.337], [-13.36, 2.095, 14.329], [-4.613, 5.835, 14.49], [-7.602, 5.01, 14.5], [-15.481, 5.856, 14.486], [-12.492, 4.986, 14.51], [-17.759, 1.982, 14.533], [-2.379, 2.009, 14.539], [-10.036, 3.595, 15.547], [-0.047, 3.584, 15.642], [-16.757, 3.566, 16.872], [-3.359, 3.555, 16.907], [-8.351, 0.838, 16.963], [-11.724, 0.836, 16.964], [-6.542, 3.643, 16.958], [-13.569, 3.635, 16.94], [-18.459, 0.67, 17.186], [-1.68, 0.668, 17.219], [-5.061, 0.778, 18.582], [-0.039, 3.589, 18.891], [-15.041, 0.792, 18.525], [-10.052, 3.631, 18.791], [-7.524, 2.186, 19.816], [-2.633, 5.053, 19.888], [-17.467, 2.232, 19.646], [-12.605, 5.025, 19.622], [-7.521, 5.022, 19.69], [-2.629, 2.226, 19.714], [-17.462, 5.059, 19.821], [-12.589, 2.184, 19.817], [-10.057, 0.75, 20.804], [-5.077, 3.613, 20.874], [-0.033, 0.784, 20.832], [-15.028, 3.62, 20.844], [-8.4, 3.589, 22.544], [-3.421, 0.803, 22.561], [-18.487, 3.626, 22.463], [-13.421, 0.78, 22.505], [-6.646, 0.754, 22.494], [-1.692, 3.619, 22.572], [-16.68, 0.828, 22.483], [-11.642, 3.642, 22.497], [-5.037, 3.576, 24.241], [-0.173, 0.814, 24.234], [-15.051, 3.655, 24.221], [-9.946, 0.831, 24.189], [-7.525, 5.039, 25.179], [-2.618, 2.178, 25.438], [-17.75, 5.064, 25.104], [-12.444, 2.248, 25.179], [-7.464, 2.161, 25.364], [-2.587, 5.018, 25.317], [-17.682, 2.226, 25.183], [-12.358, 5.079, 25.213], [-9.937, 3.588, 26.501], [-5.024, 0.677, 26.608], [-0.122, 3.639, 26.517], [-15.045, 0.81, 26.147]]}, "structure_relaxed_in_r2scan": {"lattice_angstrom": [[0.0, 5.671, 0.0], [-20.049, 0.0, 0.0], [1.02, -2.3, 45.101]], "species": ["Pb", "Pb", "Pb", "Pb", "Pb", "Pb", "Pb", "Pb", "Pb", "Au", "Pb", "As", "As", "As", "As", "As", "Ga", "Ga", "Ga", "Ga", "Ga", "Ga", "Ga", "As", "Ga", "Ga", "As", "As", "As", "As", "As", "As", "As", "As", "As", "Ga", "Ga", "Ga", "Ga", "Ga", "Ga", "Ga", "Ga", "Ga", "Ga", "As", "As", "As", "As", "As", "Ga", "As", "Ga", "As", "Ga", "As", "Ga", "As", "Ga", "As", "Ga", "As", "Ga", "As", "Ga", "As", "Ga", "As", "Ga", "As", "Ga", "As", "Ga", "As", "Ga", "As", "Ga", "As", "Ga", "As", "Ga", "As", "Ga", "As", "Ga", "As", "Ga", "As", "Ga", "As", "Ga", "As", "Ga", "As", "Ga", "As", "Ga", "As", "Ga", "As", "Ga", "As", "Ga", "As", "Ga", "As", "Ga", "As", "Ga", "As", "Ga", "As", "Ga", "As", "Ga", "As", "Ga", "As", "Ga", "As", "As", "As", "As", "As", "As", "Ga", "Ga", "Ga", "Ga", "Ga", "Ga", "Ga", "Ga", "As", "Ga", "Ga", "As", "As", "As", "As", "Ga", "As", "As", "As", "As", "As", "Ga", "Ga", "Ga", "Ga", "Pb", "Pb", "Au", "Au", "Pb", "Au", "Pb", "Au", "Au", "Au", "Pb", "Pb", "Pb", "Pb", "Pb", "Pb", "Pb", "Pb", "Pb", "Pb", "Pb", "Pb", "Pb", "Pb", "Au", "Au", "Au", "Au", "Au", "Au", "Au", "Au", "Pb", "Pb", "Pb", "Pb", "Pb", "Pb", "Pb", "Pb", "Pb", "Pb", "Pb", "Pb", "Pb", "Pb", "Pb", "Pb", "Au", "Au", "Au", "Au", "Au", "Au", "Au", "Au", "Pb", "Pb", "Pb", "Pb"], "cartesian_positions_angstrom": [[-17.67, 0.332, -17.53], [-7.631, 0.184, -17.277], [-19.429, 3.162, -17.408], [-12.72, 3.154, -17.284], [-14.424, 0.337, -17.41], [-4.424, 5.801, -17.091], [-2.608, 2.933, -16.86], [-9.535, 2.79, -16.816], [-16.18, 3.355, -15.732], [-7.058, 3.662, -15.461], [-0.018, 5.449, -14.628], [-2.044, 1.685, -14.222], [-9.948, 1.4, -14.2], [-6.134, 1.627, -14.12], [-14.064, 1.491, -14.164], [-17.908, 1.583, -14.148], [-7.931, 5.605, -14.006], [-4.042, 0.371, -13.883], [-16.032, 5.68, -13.899], [-12.024, 0.317, -13.654], [-9.974, 2.773, -12.111], [-1.975, 2.895, -12.082], [-14.073, 2.787, -12.045], [-4.016, 4.324, -12.094], [-6.009, 2.866, -12.004], [-18.058, 2.808, -12.022], [-20.018, 4.289, -12.053], [-12.021, 4.18, -12.047], [-8.023, 4.249, -11.972], [-16.047, 4.226, -11.94], [-2.01, 1.449, -10.066], [-10.034, 1.42, -10.046], [-6.005, 1.43, -10.017], [-14.017, 1.396, -10.021], [-18.043, 1.405, -10.01], [-4.002, 5.693, -10.039], [-0.01, 5.678, -10.044], [-12.017, 5.64, -10.021], [-8.024, 5.693, -9.995], [-16.035, 5.671, -9.97], [-2.003, 2.831, -8.032], [-10.021, 2.831, -8.026], [-6.004, 2.844, -8.013], [-14.028, 2.826, -8.02], [-18.057, 2.838, -8.02], [-4.002, 4.261, -8.033], [-0.01, 4.263, -8.028], [-8.017, 4.252, -8.012], [-12.024, 4.242, -8.013], [-16.036, 4.236, -7.994], [-12.029, 0.0, -6.015], [-14.034, 1.418, -6.015], [-8.019, 0.0, -6.015], [-10.024, 1.418, -6.015], [-4.01, 0.0, -6.015], [-6.015, 1.418, -6.015], [0.0, 0.0, -6.015], [-2.005, 1.418, -6.015], [-16.039, 0.0, -6.015], [-18.044, 1.418, -6.015], [-10.024, 2.835, -4.01], [-12.029, 4.253, -4.01], [-6.015, 2.835, -4.01], [-8.019, 4.253, -4.01], [-2.005, 2.835, -4.01], [-4.01, 4.253, -4.01], [-18.044, 2.835, -4.01], [0.0, 4.253, -4.01], [-14.034, 2.835, -4.01], [-16.039, 4.253, -4.01], [-8.019, 0.0, -2.005], [-10.024, 1.418, -2.005], [-4.01, 0.0, -2.005], [-6.015, 1.418, -2.005], [0.0, 0.0, -2.005], [-2.005, 1.418, -2.005], [-16.039, 0.0, -2.005], [-18.044, 1.418, -2.005], [-12.029, 0.0, -2.005], [-14.034, 1.418, -2.005], [-6.015, 2.835, 0.0], [-8.019, 4.253, 0.0], [-2.005, 2.835, 0.0], [-4.01, 4.253, 0.0], [-18.044, 2.835, 0.0], [0.0, 4.253, 0.0], [-14.034, 2.835, 0.0], [-16.039, 4.253, 0.0], [-10.024, 2.835, 0.0], [-12.029, 4.253, 0.0], [-4.01, 0.0, 2.005], [-6.015, 1.418, 2.005], [0.0, 0.0, 2.005], [-2.005, 1.418, 2.005], [-16.039, 0.0, 2.005], [-18.044, 1.418, 2.005], [-12.029, 0.0, 2.005], [-14.034, 1.418, 2.005], [-8.019, 0.0, 2.005], [-10.024, 1.418, 2.005], [-2.005, 2.835, 4.01], [-4.01, 4.253, 4.01], [-18.044, 2.835, 4.01], [0.0, 4.253, 4.01], [-14.034, 2.835, 4.01], [-16.039, 4.253, 4.01], [-10.024, 2.835, 4.01], [-12.029, 4.253, 4.01], [-6.015, 2.835, 4.01], [-8.019, 4.253, 4.01], [0.0, 0.0, 6.015], [-2.005, 1.418, 6.015], [-16.039, 0.0, 6.015], [-18.044, 1.418, 6.015], [-12.029, 0.0, 6.015], [-14.034, 1.418, 6.015], [-8.019, 0.0, 6.015], [-10.024, 1.418, 6.015], [-4.01, 0.0, 6.015], [-6.015, 1.418, 6.015], [-20.051, 4.247, 8.004], [-8.008, 4.252, 8.019], [-12.045, 4.252, 8.017], [-4.007, 4.25, 8.026], [-16.047, 4.251, 8.026], [-10.027, 2.869, 7.973], [-14.049, 2.829, 8.035], [-6.005, 2.828, 8.036], [-2.009, 2.82, 8.056], [-18.043, 2.82, 8.056], [-20.052, 5.668, 10.001], [-8.006, 5.692, 10.01], [-12.052, 5.694, 10.006], [-10.028, 1.408, 9.921], [-4.011, 5.648, 10.046], [-16.048, 5.648, 10.048], [-6.0, 1.415, 10.064], [-14.059, 1.416, 10.062], [-2.025, 1.423, 10.104], [-18.033, 1.424, 10.104], [-10.034, 2.89, 11.848], [-0.005, 4.183, 11.942], [-12.029, 4.281, 12.031], [-8.033, 4.277, 12.038], [-15.998, 4.326, 12.117], [-4.065, 4.329, 12.117], [-6.022, 2.847, 12.073], [-14.038, 2.847, 12.07], [-2.091, 2.846, 12.165], [-17.972, 2.84, 12.171], [-0.05, 0.516, 13.848], [-10.042, 0.837, 13.794], [-6.751, 2.1, 14.388], [-13.298, 2.097, 14.381], [-4.601, 5.861, 14.506], [-7.564, 4.997, 14.47], [-15.464, 5.882, 14.493], [-12.506, 4.981, 14.473], [-17.772, 1.989, 14.566], [-2.354, 2.033, 14.568], [-10.035, 3.583, 15.601], [-0.043, 3.626, 15.706], [-16.758, 3.556, 16.928], [-3.369, 3.546, 16.945], [-8.405, 0.812, 16.943], [-11.685, 0.814, 16.933], [-6.553, 3.648, 16.968], [-13.567, 3.649, 16.954], [-18.506, 0.687, 17.237], [-1.633, 0.702, 17.247], [-5.086, 0.793, 18.531], [-0.061, 3.531, 18.855], [-15.024, 0.818, 18.491], [-10.047, 3.614, 18.772], [-7.497, 2.205, 19.76], [-2.656, 5.043, 19.78], [-17.447, 2.257, 19.684], [-12.59, 5.045, 19.635], [-7.531, 5.026, 19.673], [-2.678, 2.216, 19.752], [-17.437, 5.087, 19.748], [-12.598, 2.201, 19.786], [-10.046, 0.762, 20.852], [-5.073, 3.645, 20.901], [-0.057, 0.743, 20.891], [-15.017, 3.655, 20.822], [-8.417, 3.606, 22.509], [-3.438, 0.774, 22.492], [-18.502, 3.63, 22.387], [-13.396, 0.811, 22.468], [-6.662, 0.78, 22.387], [-1.691, 3.587, 22.515], [-16.649, 0.814, 22.418], [-11.616, 3.662, 22.456], [-5.032, 3.576, 24.191], [-0.194, 0.821, 24.207], [-15.05, 3.659, 24.144], [-9.956, 0.813, 24.2], [-7.481, 5.049, 25.109], [-2.631, 2.191, 25.378], [-17.72, 5.056, 25.029], [-12.438, 2.231, 25.163], [-7.447, 2.164, 25.317], [-2.597, 5.025, 25.29], [-17.695, 2.227, 25.075], [-12.414, 5.06, 25.183], [-9.911, 3.606, 26.444], [-5.027, 0.695, 26.588], [-0.106, 3.617, 26.462], [-15.06, 0.842, 26.159]]}}], "notes_on_the_results": {"notes": ["the calculated gap is 0.2 to 0.4 eV narrower than the measured one"]}, "run_times": ["structure search with the learned potential PET-MAD, 2 runs (119 to 210 atoms): 488 to 798 s each on 16 vCPUs (AMD EPYC).", "r²SCAN relaxation in our DFT code (119 atoms): 172 s on 16 vCPUs (AMD EPYC).", "r²SCAN single point in our DFT code (119 atoms): 867 s on 16 vCPUs (AMD EPYC).", "r²SCAN relaxation in our DFT code (210 atoms): 277 s on 60 vCPUs (AMD EPYC).", "r²SCAN single point in our DFT code (210 atoms): 359 s on 60 vCPUs (Intel Xeon)."]}